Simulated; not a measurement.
{"formula": "Ni4ZnSn", "space_group": "C2/m", "property": "Mössbauer parameters", "of": {"nucleus": "119Sn"}, "method": {"name": "r²SCAN", "program": "dft", "known_error": "In our tests its isomer shifts missed 27 measured ones by 0.12 mm/s on average, and its splittings were typically a quarter off, and too large for tin(II)."}, "notes": ["The parameters are for atoms at rest. Velocities are for the γ ray of 23.87 keV. The splitting has the sign of eQVzz, for the excited level's tabulated quadrupole moment Q of −132 mb (Stone, IAEA, INDC(NDS)-0833, 2021).", "The isomer shift is against CaSnO₃ or SnO₂, from the density at the nucleus by a straight line that is fitted to the measured shifts of 27 sites. How well it ranks similar crystals hasn't been tested.", "Spin–orbit coupling is left out, which can move the gradients at and beside Sn. In our tests it moved some heavy elements' by next to nothing, and Bi's in Bi₂Se₃ by over half."], "structure": {"cell": {"a": 8.24, "b": 3.512, "c": 5.416, "beta": 109.03}, "sites": [["Ni", "4i", 0.3293, 0, 0.1537], ["Ni", "4i", 0.3339, 0, 0.6804], ["Zn", "2a", 0, 0, 0], ["Sn", "2c", 0, 0, 0.5]], "relaxed_in": "r²SCAN", "starting_structure": "a calculated one from the Alexandria database"}, "values": {"sites": {"Sn": {"isomer_shift_mm_per_s": 1.36, "quadrupole_splitting_mm_per_s": -0.69, "Vzz_1e21_V_per_m2": 7.57, "asymmetry": 0.8, "Vzz_axis": "along c (towards a neighbouring Zn)"}}}, "ground_state": {"method": "r²SCAN", "program": "dft", "energy_above_hull_meV_per_atom": 104, "magnetic_order": "none"}, "notes_on_the_results": {"notes": ["By Löwdin's projections, Sn's valence shell holds 1.46 s and 3.26 p electrons, of which the p orbital along the axis of Vzz holds 1.10 electrons, and the two across it 1.08 each on average. These counts move charge from anions to cations, so they compare only between sites with like neighbours, and to about 0.03 electron. In our tests an imbalance of under 0.2 electron followed the gradient poorly. In a few test crystals an s electron was worth about +3.6 mm/s of shift, and a p electron −0.4."]}, "run_times": {"this_property": ["r²SCAN single point with electric field gradients, 2 runs (6 atoms): 32 s (2,800 k-points) and 45 s (5,408 k-points) on 16 vCPUs (Intel Xeon).", "r²SCAN single point (6 atoms, 1,280 k-points): 70 s on 4 vCPUs (Intel Xeon).", "Together these used 25 vCPU-minutes."]}}